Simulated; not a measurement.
{"formula": "Mg2Ni3Rh", "space_group": "P6_3/mmc", "property": "optical response and colour of a metal", "method": {"name": "r²SCAN", "program": "dft", "known_error": "In our tests on 21 metals, its reflectance near 633 nm missed the measured one by 4 percentage points in the median, but by 19 to 28 in copper, TiN and AuAl₂, and in an earlier test by 38 in VN."}, "notes": ["The spectrum is that of independent particles, without local fields or spin–orbit coupling. The free electrons' damping isn't calculated, but taken as 0.1 eV. The transitions between bands are smeared by 0.1 eV, and their lifetimes, which would smooth peaks and dips, are left out.", "A reflectance is a flat surface's at normal incidence, and the colour is that of its mirror reflection in daylight. They and ε are means over polarisations. The film is free-standing and has that mean ε, and the sunlight is AM1.5G. The sphere is far smaller than the wavelength, and a value for a range is a mean over photon energy.", "These are the figures of the magnetic order that is given, and can change much with that order. The plasma energy and colour can be far off if the moments are false.", "The lowest plasmon is taken as the first energy at which ε₁ rises through zero with an ε₂ under 2, or under 5 if that zero is sharp. The strongest peak of energy loss can lie far higher. Over 8 eV ε₁ often grazes zero, so the plasmon can be many eV wide, and another zero could have counted. Its energy hasn't been tested against measurement."], "caution": "The crystal's structure or ground state is in some doubt; see the notes after the results.", "structure": {"cell": {"a": 4.785, "c": 8.16}, "sites": [["Mg", "4f", "1/3", "2/3", 0.0647], ["Ni", "6h", 0.8285, 0.657, 0.25], ["Rh", "2a", 0, 0, 0]], "relaxed_in": "r²SCAN", "starting_structure": "a guess, made by putting other elements into another crystal's structure, and relaxing or resizing it with learned potentials"}, "values": {"unscreened_plasma_energy_of_free_electrons_eV": 3.82, "least_unscreened_plasma_energy_over_polarisations_eV": 2.5, "polarisation_of_plasmon_and_onset": "across c", "lowest_plasmon_eV": 8.6, "interband_onset_eV": null, "reflectance_percent": {"450 nm": 60, "550 nm": 61, "633 nm": 61, "650 nm": 61}, "permittivity_at_633_nm": {"ε1": -5.7, "ε2": 22}, "interband_ε2": {"0.5 eV": 79, "0.75 eV": 69, "1 eV": 47, "1.25 eV": 35, "1.5 eV": 25, "2 eV": 22, "3 eV": 12, "5 eV": 7.4}, "plasmonic_quality_−ε1/ε2_at_633_nm": 0.26, "colour_CIELAB": {"L*": 82, "a*": 0, "b*": 1, "C*": 1}, "sunlight_absorbed_by_an_opaque_piece_percent": 35, "daylight_through_a_10_nm_film_percent": 21, "width_of_hyperbolic_range_eV": 0.0, "absorption_of_a_small_sphere_in_water_um2_per_um3": {"400 to 700 nm": 16, "700 to 1350 nm": 4.4}, "mean_interband_ε2_from_800_to_2500_nm": 49}, "ground_state": {"method": "r²SCAN", "program": "dft", "energy_above_hull_meV_per_atom": 0, "magnetic_order": "ferromagnetic"}, "notes_on_the_results": {"notes": ["The free electrons' plasma energy is 3.82 eV (4.3 across c and 2.5 along c). The plasmon is given for light polarised across c, where the crystal conducts best. With the transitions between bands, the lowest plasmon lies at 8.60 eV, where that polarisation's ε₁ rises through zero and ε₂, with the free electrons' part, is 2.0.", "For light polarised across c, the ε₂ of the transitions between bands is already over 1 at 0.3 eV, the lowest energy that is looked at, so no onset is given. A clear window, in which it stays under 1 just above the plasmon, is looked for only where the plasmon lies under 5 eV.", "The absorption of a small sphere of it in water has no strong, clear peak between 0.5 and 5 eV, but rises to 71 μm² per μm³ by 5 eV. The sphere's plasmon needs ε₁ near −3.5 and a small ε₂.", "From 0.3 eV, the lowest energy that is looked at, to 1.04 eV, ε₁ is negative for one polarisation and positive for another, and that is the widest of several such stretches. But to count as hyperbolic it has to be larger in size than ε₂ in both, and no such range is 0.05 eV wide. Within that stretch it comes nearest at 0.42 eV, where ε is −70 + 130i across c and 31 + 57i along c.", "The remaining notes are on the crystal's structure and ground state.", "Learned potentials relaxed some other structures of this formula and put them higher, and DFT didn't calculate them, so one may still be lower.", "DFT often gives a metal weak moments that the real one lacks, so this one's may not be real."]}, "run_times": {"this_property": ["r²SCAN single point with independent-particle optics (12 atoms, 726 k-points, 185 bands, k·p interpolation between the k-points, spin-polarised): 70 s on 16 vCPUs (AMD EPYC)."]}}